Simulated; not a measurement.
{"formula": "MgVB4", "space_group": "P6/mmm", "property": "electric field gradients and quadrupole couplings", "method": {"name": "r²SCAN", "program": "dft", "known_error": "In our tests on 74 crystals, none a known magnet or with a U, 83 quadrupole couplings lay typically 10% from the measured ones, but small ones can be far off, and in four salts with nearly degenerate d orbitals Fe's Mössbauer splittings were mostly 1.6 to 3 times too large."}, "notes": ["The gradients are for atoms at rest. Vzz is the tensor's principal value of largest size. A coupling is the size of eQVzz/h, for the isotope's tabulated quadrupole moment Q (Stone, IAEA, INDC(NDS)-0833, 2021).", "The gradients are those of the magnetic state, whose order, uneven filling of the orbitals or slight distortion can give a site a gradient or an asymmetry that the structure's symmetry forbids. Where it makes a site's atoms differ, the largest is given. An NQR line leaves out the hyperfine field of that order, which would split it.", "The remaining notes are on the crystal's structure and ground state.", "A non-collinear magnetic order, of which none was calculated, may be lower.", "r²SCAN can give a metal moments that are too large, or that the real one lacks, and can choose the wrong order."], "caution": "Some of these results are doubtful; see the notes after them.", "structure": {"cell": {"a": 2.994, "c": 6.737}, "sites": [["Mg", "1a", 0, 0, 0], ["V", "1b", 0, 0, 0.5], ["B", "4h", "1/3", "2/3", 0.2694]], "relaxed_in": "r²SCAN", "starting_structure": "a calculated one, made by putting other elements into a structure from the Materials Project or the Crystallography Open Database and relaxing it with the learned potential PET-OMat"}, "values": {"sites": {"Mg": {"Vzz_1e21_V_per_m2": 0.11, "asymmetry": 0.66, "isotope": "25Mg", "quadrupole_coupling_size_MHz": 0.525, "highest_NQR_line_MHz": 0.147}, "V": {"Vzz_1e21_V_per_m2": -1.71, "asymmetry": 0.54, "isotope": "51V", "quadrupole_coupling_size_MHz": 2.16, "highest_NQR_line_MHz": 0.448}, "B": {"Vzz_1e21_V_per_m2": 0.83, "asymmetry": 0.01, "Vzz_axis": "along c", "isotope": "11B", "quadrupole_coupling_size_MHz": 0.814, "highest_NQR_line_MHz": 0.407}}}, "ground_state": {"method": "r²SCAN", "program": "dft", "energy_above_hull_meV_per_atom": 14, "magnetic_order": "antiferromagnetic"}, "notes_on_the_results": {"notes": ["Among the atoms of B, Vzz lies along 2 different directions.", "By Löwdin's projections, B's p orbital along the axis of Vzz holds 0.98 electrons, and the two across it 0.92 each on average. These counts move charge from anions to cations, so they compare only between sites with like neighbours, and to about 0.03 electron. In our tests an imbalance of under 0.2 electron followed the gradient poorly.", "At Mg and V, a coarser mesh of k-points may change the gradient by up to a quarter, or by 0.04 × 10²¹ V/m² where it is small."]}, "run_times": {"this_property": ["r²SCAN single point with electric field gradients, 2 runs (12 atoms, spin-polarised): 17 s (960 k-points) and 27 s (1,728 k-points) on 16 vCPUs (AMD EPYC).", "r²SCAN single point (12 atoms, 960 k-points, spin-polarised): 22 s on 16 vCPUs (AMD EPYC).", "Together these used 18 vCPU-minutes."]}}